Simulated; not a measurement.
{"formula": "AlPaTiO6", "space_group": "P-31c", "property": "effective masses", "method": {"name": "r²SCAN without spin–orbit coupling or phonons, as the bare bands' conductivity masses, averaged over each edge's carriers at 300 K", "program": "The DFT code and BoltzTraP2 26.3.1"}, "notes": ["A carrier's mass is the harmonic mean over directions.", "The distance to the next band is the least at one k-point, among the states within 0.1 eV of the edge.", "In reality an actinide's 5f bands are much changed by spin–orbit coupling and by correlation, which are left out, so the figures for any edge that is made of them are only a rough guide.", "Coordinates of k are in the reciprocal axes of the conventional cell.", "The remaining notes are on the crystal's structure and ground state.", "Few compounds of Pa have been made, so a missing competing phase is likelier than usual.", "Where empty 5f levels set the gap, that in r²SCAN can be far narrower than a hybrid functional's, and we haven't tested it against measurement.", "With spin–orbit coupling a gap in r²SCAN is usually too narrow, so it needn't be nearer the real one than the gap without."], "caution": "Some of these results are doubtful; see the notes after them.", "values": {"electron_mass_mₑ": 7.2, "electron_masses_by_direction_mₑ": {"in the ab plane": 7.7, "along c": 6.5}, "electron_density_of_states_mass_mₑ": 11, "effective_density_of_conduction_states_at_300_K_per_cm3": 8.8e+20, "conduction_bottom_at": "M", "distance_to_the_next_conduction_band_eV": 0.0, "hole_mass_mₑ": 3.1, "hole_masses_by_direction_mₑ": {"in the ab plane": 5.7, "along c": 1.6}, "hole_density_of_states_mass_mₑ": 10, "effective_density_of_valence_states_at_300_K_per_cm3": 8.4e+20, "valence_top_at": "near k = (0.25, 0, 0)", "distance_to_the_next_valence_band_eV": 0.2}, "structure": {"cell": {"a": 4.975, "c": 9.522}, "sites": [["Al", "2c", "1/3", "2/3", 0.25], ["Pa", "2b", 0, 0, 0], ["Ti", "2d", "2/3", "1/3", 0.25], ["O", "12i", 0.0078, 0.358, 0.1386]], "relaxed_in": "r²SCAN", "starting_structure": "a calculated one from the Alexandria database"}, "ground_state": {"method": "r²SCAN", "program": "dft", "energy_above_hull_meV_per_atom": 14, "magnetic_order": "none"}, "notes_on_the_results": {"on_the_method": {"known_error": "We have no test on bands as narrow as its electrons' and holes', whose masses depend strongly on the functional, and whose real carriers often hop as small polarons."}}, "run_times": {"this_property": ["r²SCAN single point with band energies, 2 runs (18 atoms, 48 k-points): 5 s (bands at 1 k-point) and 11 s (bands at 44 k-points) on 4 vCPUs (AMD EPYC).", "r²SCAN single point with band energies, 4 runs (18 atoms, 48 k-points): from 16 s (bands at 275 k-points) to 35 s (bands at 320 k-points) on 16 vCPUs (Intel Xeon), summing to 96 s.", "BoltzTraP2, band interpolation and Boltzmann transport (18 atoms, 14 bands, 539 irreducible k-points): 13 s on 4 vCPUs (AMD EPYC).", "Together these used 28 vCPU-minutes."]}}